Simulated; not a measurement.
{"material": "amorphous Sb₂₉Ge₂₆Te₂₄Se₂₁", "nominal_atomic_percent": {"Ge": 26.0, "Sb": 29.0, "Se": 21.0, "Te": 24.0}, "how_its_cells_were_made": "A learned potential (a NEP) cooled 6 melts of about 100 atoms (starting temperature 1200 K) at 0.7 K/ps, under 0.3 GPa, and another, PET-MAD, annealed them. VASP, in r²SCAN+rVV10 without spin, then relaxed each glass's atoms and volume at 0 K. The melts were cooled under a load, which was chosen to bring six trial glasses near their measured densities. So fast a quench leaves more disorder than a real glass has, and the composition may really crystallise or unmix.", "cell": "Number 3 of 6. One cell's values scatter about the glass's.", "atoms_in_the_cell": {"Ge": 25, "Sb": 28, "Se": 20, "Te": 23}, "structure": {"method": "A learned potential's quench, last relaxed in r²SCAN+rVV10 by our DFT code.", "cubic_cell_side_angstrom": 14.386, "positions_angstrom": {"Ge": [[4.27, 12.74, 7.16], [14.0, 0.23, 7.7], [12.4, 9.7, 5.38], [13.23, 0.94, 11.72], [5.89, 7.78, 0.2], [4.6, 3.11, 3.98], [5.81, 13.93, 2.41], [10.08, 3.26, 6.52], [1.91, 5.46, 1.02], [3.08, 3.63, 6.0], [2.99, 6.09, 5.2], [1.91, 0.92, 2.4], [4.98, 7.06, 4.09], [5.27, 2.26, 9.16], [2.56, 14.35, 13.1], [12.06, 11.88, 4.04], [3.56, 3.74, 10.19], [7.26, 12.27, 11.11], [13.97, 6.82, 13.39], [8.35, 8.06, 0.36], [9.21, 3.79, 0.45], [1.38, 11.81, 6.55], [12.79, 13.2, 0.25], [4.72, 1.27, 12.73], [5.59, 14.2, 8.7]], "Sb": [[12.29, 1.24, 1.39], [8.62, 2.63, 2.82], [10.55, 7.52, 9.18], [8.28, 11.94, 5.58], [9.79, 14.37, 2.26], [3.19, 6.88, 12.01], [2.2, 8.05, 6.86], [10.81, 2.21, 13.44], [8.82, 0.08, 13.87], [1.95, 0.66, 8.94], [6.41, 1.38, 0.54], [11.65, 5.08, 10.29], [10.13, 7.03, 3.34], [2.73, 11.85, 14.07], [13.29, 1.19, 5.25], [9.42, 9.85, 13.07], [6.9, 2.19, 11.3], [7.49, 4.69, 13.03], [13.75, 10.15, 11.71], [8.83, 0.04, 10.8], [5.2, 5.18, 0.39], [7.59, 5.68, 8.23], [13.5, 5.73, 3.96], [12.57, 3.96, 7.71], [10.32, 6.2, 0.51], [8.31, 8.25, 10.93], [1.24, 8.28, 10.4], [4.9, 9.03, 7.52]], "Se": [[6.44, 7.7, 5.89], [13.62, 12.25, 7.44], [3.69, 2.59, 1.86], [12.35, 8.57, 13.2], [0.26, 11.53, 0.45], [4.35, 5.93, 9.71], [2.59, 13.74, 5.76], [1.06, 13.9, 11.15], [3.52, 3.42, 12.59], [1.06, 1.18, 0.08], [1.52, 7.78, 14.38], [2.73, 11.48, 8.53], [1.57, 6.66, 3.31], [7.91, 14.16, 8.23], [5.23, 11.0, 5.83], [12.06, 13.19, 12.36], [9.14, 5.49, 6.17], [0.01, 6.11, 11.09], [5.0, 12.93, 10.68], [8.45, 8.85, 2.6]], "Te": [[1.49, 9.88, 4.82], [12.37, 9.62, 9.27], [13.25, 6.54, 6.65], [7.42, 11.9, 2.78], [8.09, 10.57, 9.32], [9.69, 9.48, 5.8], [9.12, 3.75, 9.69], [10.54, 13.66, 5.31], [7.1, 11.45, 13.57], [14.23, 13.38, 3.64], [11.19, 11.49, 1.51], [0.84, 3.08, 4.41], [4.98, 8.98, 12.44], [11.09, 3.59, 3.93], [13.56, 4.8, 0.55], [12.0, 0.87, 9.23], [12.61, 8.39, 2.94], [6.18, 3.52, 7.08], [5.9, 0.87, 4.67], [4.58, 8.87, 2.23], [3.38, 12.85, 2.26], [1.16, 3.33, 9.19], [6.45, 5.09, 3.06]]}}, "density": {"method": "The volume that VASP's r²SCAN+rVV10 gave after the learned potential's quench.", "known_error": "It was about 4% under the measured density in 32 chalcogenide glasses and films.", "g_per_cm3": 5.43}, "thermal_conductivity": {"method": "Calculated by the harmonic theory of Allen and Feldman, in r²SCAN+rVV10 without spin, by our plane-wave PAW DFT code. That relaxed the cell's atoms again at its volume, to 0.003 eV/Å, and found its force constants by perturbation theory, at 300 eV and Γ. They were interpolated to 4×4×4 wavevectors. The long-ranged forces of the Born charges are left out in this cell, where the filled and empty levels at that k-point, which may be a defect's, lie within 0.5 eV, and the levels there are smeared by 0.05 eV. A mode's diffusivity sums its couplings to the others by the heat flux, and we gave that sum's delta function a Gaussian's standard deviation of 0.35 meV, which is four spacings of the lower half of the modes. The modes have Bose–Einstein statistics, and the structure is frozen at every temperature. Anharmonicity, the long free paths of sound waves, any electrons' heat and a film's interfaces are left out.", "known_error": "It usually reads low, and it failed its check on changes. For about 35 chalcogenide glasses and films at room temperature, it gave a median of about 0.75 of the measured value, and 0.6 to 1.15 for eight in ten. Most bulk selenides read about 0.7, as did Ge₂Sb₂Te₅, the best-measured film, while one laboratory's films and two Te-rich glasses mostly read high. It followed the changes among bulk Ge–Ga–Se glasses, but among like tellurides it did worse than assuming none. Other temperatures are unchecked, and many such glasses soften or crystallise below 600 K.", "cautions": ["Some of these results are doubtful; see the notes after them."], "at_300_k_w_per_m_k": 0.165, "along_x_y_and_z_at_300_k_w_per_m_k": [0.178, 0.14, 0.179], "by_temperature_w_per_m_k": {"100 K": 0.155, "150 K": 0.161, "200 K": 0.164, "250 K": 0.165, "300 K": 0.165, "400 K": 0.166, "500 K": 0.166, "600 K": 0.166}, "notes_on_the_results": {"cautions": ["In this cell, some interpolated modes away from Γ are imaginary, and are left out.", "In this cell, halving or doubling the Gaussian changes the value at 300 K by 11%.", "In this cell, halving or doubling the Gaussian changes the value at 100 K by 12%."]}}, "run_times": ["r²SCAN+rVV10 relaxation, perturbation theory and Allen–Feldman sums in our DFT code (96 atoms): 888 s on 16 vCPUs (AMD EPYC)."]}